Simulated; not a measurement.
{"formula": "LaCrF6", "space_group": "Fm-3m", "property": "lattice thermal conductivity", "of": {"temperature_K": 300}, "method": {"name": "harmonic phonons by finite displacements in r²SCAN+U", "program": "Our DFT code for the forces and phonopy 4.13 for the interpolation, with our own scripts for the force constants and sums", "known_error": "In our tests of r²SCAN, 11 of 136 crystals with a measured structure had an imaginary mode, and in 7 crystals whose lowest mode was at 20i to 73i cm⁻¹, VASP's lay within 9 cm⁻¹ of it."}, "notes": ["Its magnetic state has less symmetry than its space group, as has any distortion that comes with it, which can split modes, and where it makes two kinds of one named point, the softer is listed.", "The remaining notes are on the crystal's structure and ground state.", "In our tests on five chlorides and bromides, the gap in r²SCAN with a U was up to 1.5 eV too narrow. We have tested no fluoride, whose gap may be several eV too narrow.", "r²SCAN+U can choose the wrong magnetic order, or give one to a crystal that really has none."], "caution": "Some of these results are doubtful; see the notes after them.", "structure": {"cell": {"a": 8.477}, "sites": [["La", "4a", 0, 0, 0], ["Cr", "4b", 0.5, 0.5, 0.5], ["F", "24e", 0.2747, 0, 0]], "relaxed_in": "r²SCAN+U (U = 1 eV on Cr)", "starting_structure": "a calculated one from the Alexandria database"}, "values": {"conductivity_W_per_m_K": null}, "ground_state": {"method": "r²SCAN+U", "program": "our DFT code", "energy_above_hull_meV_per_atom": 85, "magnetic_order": "antiferromagnetic"}, "notes_on_the_results": {"notes": ["No conductivity was calculated, since the Boltzmann equation needs every phonon to be real.", "There are imaginary modes at 2 of the 4 wavevectors that were calculated. The lowest calculated mode is 26i cm⁻¹ at Γ. It has 100% of its kinetic energy on F. F moves furthest. So the crystal would distort at 0 K, unless zero-point motion prevents it. Heat can make such a structure stable, which harmonic phonons can't show."]}, "run_times": {"this_property": ["Our DFT code, r²SCAN+U single point (16 atoms, 32 k-points, spin-polarised): 20 s on 4 vCPUs (AMD EPYC).", "Our DFT code, r²SCAN+U single point, 27 runs (spin-polarised): from 8 s (16 atoms, 32 k-points) to 41 s (32 atoms, 16 k-points) on 16 vCPUs, summing to 7.2 min.", "Our DFT code, PBEsol+U single point, 2 runs (16 atoms, spin-polarised): 9 s (32 k-points) and 23 s (196 k-points) on 4 vCPUs (AMD EPYC).", "Our DFT code, PBEsol+U relaxation (16 atoms, 32 k-points, spin-polarised, 5 steps): 19 s on 4 vCPUs (AMD EPYC).", "Our DFT code, PBEsol+U single point with band energies, 2 runs (16 atoms, 196 k-points, spin-polarised): 11 s (bands at 47 k-points) and 13 s (bands at 40 k-points) on 16 vCPUs (AMD EPYC).", "Our DFT code, PBEsol+U DFPT permittivity and Born charges with their ground state (16 atoms, 32 k-points, further k-points of its own for the field's response, spin-polarised): 23 s on 16 vCPUs (AMD EPYC).", "phonopy, phonon spectrum and thermal properties from given force constants (8 atoms): 3 s on 4 vCPUs (Intel Xeon).", "phonopy, phonon density of states from given force constants (8 atoms): 2 s on 4 vCPUs (Intel Xeon).", "Together these used 2.2 vCPU-hours."]}}